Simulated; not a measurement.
{"formula": "Sr2PtGa", "space_group": "P2_1/m", "property": "electric field gradients and quadrupole couplings", "method": {"name": "r²SCAN", "program": "dft", "known_error": "These runs use the DFT code's usual PAW data, as the ground state did."}, "notes": ["The gradients are for atoms at rest. Vzz is the tensor's principal value of largest size. A coupling is the size of eQVzz/h, for the isotope's tabulated quadrupole moment Q (Stone, IAEA, INDC(NDS)-0833, 2021). A site's number counts its element's sites in the structure's order.", "Spin–orbit coupling is left out, which can move the gradients at and beside Pt. In our tests it moved some heavy elements' by next to nothing, and Bi's in Bi₂Se₃ by over half.", "We haven't compared a gradient at Pt with measurement, so the known error doesn't cover it.", "The gradients are those of the magnetic state, whose order, uneven filling of the orbitals or slight distortion can give a site a gradient or an asymmetry that the structure's symmetry forbids. Where it makes a site's atoms differ, the largest is given. An NQR line leaves out the hyperfine field of that order, which would split it."], "caution": "Some of these results are doubtful; see the notes after them.", "structure": {"cell": {"a": 6.066, "b": 4.392, "c": 8.995, "beta": 104.56}, "sites": [["Sr", "2e", 0.2061, 0.25, 0.4265], ["Sr", "2e", 0.7255, 0.25, 0.93], ["Pt", "2e", 0.1679, 0.25, 0.7764], ["Ga", "2e", 0.6657, 0.25, 0.275]], "relaxed_in": "r²SCAN", "starting_structure": "a calculated one from the Alexandria database"}, "values": {"sites": {"Sr1": {"Vzz_1e21_V_per_m2": -4.06, "asymmetry": 0.07, "isotope": "87Sr", "quadrupole_coupling_size_MHz": 30.0, "highest_NQR_line_MHz": 4.99}, "Sr2": {"Vzz_1e21_V_per_m2": -2.9, "asymmetry": 0.91, "isotope": "87Sr", "quadrupole_coupling_size_MHz": 21.4, "highest_NQR_line_MHz": 3.32}, "Pt": {"Vzz_1e21_V_per_m2": -18.2, "asymmetry": 0.4, "Vzz_axis": "along b"}, "Ga": {"Vzz_1e21_V_per_m2": 4.51, "asymmetry": 0.59, "isotope": "69Ga", "quadrupole_coupling_size_MHz": 18.6, "highest_NQR_line_MHz": 9.84}}}, "ground_state": {"method": "r²SCAN", "program": "dft", "energy_above_hull_meV_per_atom": 11, "magnetic_order": "ferromagnetic", "kind_of_order_is_decided_in_this_method": false}, "notes_on_the_results": {"notes": ["By Löwdin's projections in the DFT code, Pt's d orbitals hold 9.12 electrons, and dxy + dx²−y² − (dxz + dyz)/2 − dz² is +0.12, with z along the axis of Vzz. These counts move charge from anions to cations, so they compare only between sites with like neighbours, and to about 0.03 electron. A positive imbalance makes Vzz more positive, but uneven p orbitals, which aren't counted, often outweigh it.", "The gradient at Pt is what is left of large parts that cancel.", "At Sr1, Sr2 and Ga, a coarser mesh of k-points may change the gradient by up to a quarter, or by 0.04 × 10²¹ V/m² where it is small.", "Where the asymmetry is near 1, Vzz's sign and axis say little.", "The remaining notes are on the crystal's structure and ground state.", "The magnetic order is undecided, since the lowest states are too close to rank with confidence. DFT often gives a metal weak moments that the real one lacks, so this one's may not be real."]}, "run_times": {"this_property": ["r²SCAN single point with electric field gradients (8 atoms, 1,680 k-points, spin-polarised): 3.5 min on 16 vCPUs (Intel Xeon).", "r²SCAN single point with electric field gradients on a coarser k-mesh as a check (8 atoms, 792 k-points, spin-polarised): 1.9 min on 16 vCPUs (Intel Xeon).", "r²SCAN single point (8 atoms, 384 k-points, spin-polarised): 62 s on 16 vCPUs (AMD EPYC).", "Together these used 1.7 vCPU-hours."]}}